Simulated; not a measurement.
{"formula": "V6MoFe5", "space_group": "Immm", "property": "electric field gradients and quadrupole couplings", "method": {"name": "r²SCAN", "program": "dft", "known_error": "In our tests on 74 crystals, none a known magnet or with a U, 83 quadrupole couplings lay typically 10% from the measured ones, but small ones can be far off, and in four salts with nearly degenerate d orbitals Fe's Mössbauer splittings were mostly 1.6 to 3 times too large."}, "notes": ["The gradients are for atoms at rest. Vzz is the tensor's principal value of largest size. A coupling is the size of eQVzz/h, for the isotope's tabulated quadrupole moment Q (Stone, IAEA, INDC(NDS)-0833, 2021). A site's number counts its element's sites in the structure's order.", "At Mo, Fe1, Fe2 and Fe3, a coarser mesh of k-points may change the gradient by up to a quarter, or by 0.04 × 10²¹ V/m² where it is small.", "The gradients are those of the magnetic state, whose order, uneven filling of the orbitals or slight distortion can give a site a gradient or an asymmetry that the structure's symmetry forbids. Where it makes a site's atoms differ, the largest is given. An NQR line leaves out the hyperfine field of that order, which would split it.", "The remaining notes are on the crystal's structure and ground state.", "r²SCAN puts the magnetic metals Cr, Fe and Co too low in energy beside many of their compounds, so one that has been made can seem unstable, most of all where that element is among its competing phases.", "r²SCAN can give a metal moments that are too large, or that the real one lacks, and can choose the wrong order."], "values": {"sites": {"V1": {"Vzz_1e21_V_per_m2": -0.53, "asymmetry": 0.73, "Vzz_axis": "along a", "isotope": "51V", "quadrupole_coupling_size_MHz": 0.664, "highest_NQR_line_MHz": 0.134}, "V2": {"Vzz_1e21_V_per_m2": -0.71, "asymmetry": 0.33, "Vzz_axis": "along its bonds to Fe and Mo", "isotope": "51V", "quadrupole_coupling_size_MHz": 0.894, "highest_NQR_line_MHz": 0.189}, "Mo": {"Vzz_1e21_V_per_m2": 0.96, "asymmetry": 0.4, "isotope": "95Mo", "quadrupole_coupling_size_MHz": 0.509, "highest_NQR_line_MHz": 0.148}, "Fe1": {"Vzz_1e21_V_per_m2": -2.26, "asymmetry": 0.14}, "Fe2": {"Vzz_1e21_V_per_m2": 1.17, "asymmetry": 0.22}, "Fe3": {"Vzz_1e21_V_per_m2": 0.19, "asymmetry": 0.57}}}, "structure": {"cell": {"a": 4.188, "b": 5.914, "c": 12.567}, "sites": [["V", "4g", 0, 0.2543, 0], ["V", "8l", 0, 0.2479, 0.3315], ["Mo", "2b", 0, 0.5, 0.5], ["Fe", "2c", 0.5, 0.5, 0], ["Fe", "4i", 0, 0, 0.1683], ["Fe", "4j", 0.5, 0, 0.3326]], "relaxed_in": "r²SCAN", "starting_structure": "a calculated one from the Alexandria database"}, "ground_state": {"method": "r²SCAN", "program": "dft", "energy_above_hull_meV_per_atom": 56, "magnetic_order": "ferrimagnetic"}, "notes_on_the_results": {"notes": ["By Löwdin's projections, V1's d orbitals hold 3.95 electrons, and dxy + dx²−y² − (dxz + dyz)/2 − dz² is −0.04, with z along the axis of Vzz; V2's d orbitals hold 3.94 electrons, and dxy + dx²−y² − (dxz + dyz)/2 − dz² is −0.05, with z along the axis of Vzz. These counts move charge from anions to cations, so they compare only between sites with like neighbours, and to about 0.03 electron. A positive imbalance makes Vzz more positive, but uneven p orbitals, which aren't counted, often outweigh it."]}, "run_times": {"this_property": ["r²SCAN single point with electric field gradients, 2 runs (12 atoms, spin-polarised): 58 s (560 k-points) and 2.0 min (1,125 k-points) on 16 vCPUs (Intel Xeon).", "r²SCAN single point (12 atoms, 560 k-points, spin-polarised): 40 s on 16 vCPUs (Intel Xeon).", "Together these used 58 vCPU-minutes."]}}